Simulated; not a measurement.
{"formula": "YNb2Ru2", "space_group": "I4/mmm", "property": "Mössbauer parameters", "of": {"nucleus": "99Ru"}, "method": {"name": "r²SCAN", "program": "dft", "known_error": "In our tests its isomer shifts missed 11 measured ones by 0.06 mm/s on average, of a range of 1.9."}, "notes": ["The parameters are for atoms at rest. Velocities are for the γ ray of 89.4 keV. The coupling is eQVzz, for the excited level's tabulated quadrupole moment Q of +231 mb (Stone, IAEA, INDC(NDS)-0833, 2021).", "The isomer shift is against Ru metal, from the density at the nucleus by a straight line that is fitted to the measured shifts of 11 sites. Four of those are complex ions, which we calculated in salts of our own choice. We haven't compared this nucleus's calculated couplings with measured ones."], "values": {"sites": {"Ru": {"isomer_shift_mm_per_s": 0.4, "quadrupole_coupling_mm_per_s": -0.64, "Vzz_1e21_V_per_m2": -8.32, "asymmetry": 0, "Vzz_axis": "along c (towards a neighbouring Ru)"}}}, "structure": {"cell": {"a": 4.373, "c": 10.474}, "sites": [["Y", "2a", 0, 0, 0], ["Nb", "4d", 0, 0.5, 0.25], ["Ru", "4e", 0, 0, 0.3792]], "relaxed_in": "r²SCAN", "starting_structure": "a calculated one from the Alexandria database"}, "ground_state": {"method": "r²SCAN", "program": "dft", "energy_above_hull_meV_per_atom": 56, "magnetic_order": "none"}, "notes_on_the_results": {"notes": ["By Löwdin's projections, Ru's d orbitals hold 7.33 electrons, and dxy + dx²−y² − (dxz + dyz)/2 − dz² is −0.04, with z along the axis of Vzz. These counts move charge from anions to cations, so they compare only between sites with like neighbours, and to about 0.03 electron. A positive imbalance makes Vzz more positive, but uneven p orbitals, which aren't counted, often outweigh it."]}, "run_times": {"this_property": ["r²SCAN single point with electric field gradients, 2 runs (5 atoms): 15 s (1,944 k-points) and 49 s (4,000 k-points) on 4 vCPUs (Intel Xeon).", "r²SCAN single point (5 atoms, 864 k-points): 14 s on 4 vCPUs (Intel Xeon).", "Together these used 5.2 vCPU-minutes."]}}